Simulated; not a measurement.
{"formula": "CrO2F2", "space_group": "P2_1/c", "property": "relaxed structure and formation energy", "method": {"name": "r²SCAN+rVV10", "program": "dft", "known_error": "On layered crystals in our tests, it missed measured formation enthalpies by 0.08 eV per atom and volumes by 1.9% on average; but in 131 F-rich crystals, r²SCAN+rVV10, mostly without a U, made every volume smaller than the measured one, by 6% on average. Its competing phases and elements may have used any of our builds. Put on one zero, their energies agreed within 0.13 meV per atom in nine of ten, but about one magnetic run in fifty ended in another state."}, "notes": ["DFT took every step of the relaxation. No distortion of lower symmetry was looked for, except any that an order of spins or orbitals brings, so the crystal may be unstable against one.", "The hull is built from a list of measured and predicted phases of these elements, in the same method. Most of those were relaxed by a learned potential and then loosely by DFT, which in a few left the potential's cell as it was.", "In our tests the cohesive energies of 22 transition metals missed by 0.4 eV per atom on average, and a compound carries its elements' errors in proportion.", "A label such as O1 counts that element's sites, in the structure's order.", "Our list of phases has no other structure of this formula, so none was compared.", "In a chromate or an alkali metal's vanadate, the gap in r²SCAN+rVV10 can be too wide, as four were by 15 to 23% in our tests."], "caution": "Some of these results are doubtful; see the notes after them.", "values": {"formation_energy_eV_per_atom": -2.023, "energy_above_hull_meV_per_atom": 115, "cohesive_energy_eV_per_atom": 4.27, "band_gap_eV": 2.87, "gap_is_direct": true, "least_direct_gap_eV": 2.87, "density_g_per_cm3": 3.31, "volume_Å3_per_atom": 12.22, "magnetic_order": "none", "dimensions_of_bonding": 2, "is_polar": false, "nearest_neighbours_Å": {"Cr–O": 1.55, "Cr–F": 1.77}, "neighbours": {"Cr": "2 O at 1.55 Å (106° apart) and 4 F (2 at 1.77 to 1.82 and 2 at 2.16 to 2.38 Å) [CrO₂F₄ octahedron, uneven bonds, angles 71 to 106°]", "O1": "1 Cr at 1.55 Å", "O2": "1 Cr at 1.55 Å", "F1": "2 Cr at 1.77 and 2.38 Å (138° apart)", "F2": "2 Cr at 1.82 and 2.16 Å (109° apart)"}, "shortest_distances_of_other_pairs_Å": {"Cr–Cr": 3.25}, "lowest_mixture_of_other_formulas": [{"formula": "CrF3", "space_group": "R-3c", "share_of_atoms": 0.533, "formation_energy_eV_per_atom": -3.133, "structure_is_from": "the Materials Project"}, {"formula": "O2", "space_group": "C2/m", "share_of_atoms": 0.267, "formation_energy_eV_per_atom": -0.068, "structure_is_from": "the Materials Project"}, {"formula": "CrO2", "space_group": "P4_2/mnm", "share_of_atoms": 0.2, "formation_energy_eV_per_atom": -2.245, "structure_is_from": "the Materials Project"}], "energy_above_that_mixture_meV_per_atom": 115, "lower_form_from_a_second_start": {"space_group": "P2_1/c", "cell": {"a": 7.43, "b": 4.93, "c": 7.695, "beta": 99.95}, "sites": [["Cr", "4e", 0.245, 0.0758, 0.3697], ["O", "4e", 0.3049, 0.1296, 0.9233], ["O", "4e", 0.4104, 0.572, 0.8127], ["F", "4e", 0.0677, 0.0854, 0.1957], ["F", "4e", 0.185, 0.5858, 0.0477]]}}, "measured": ["Measured at 153 K: a = 5.655 Å, b = 4.853 Å, c = 9.116 Å and β = 92.95° (Supeł et al., Inorganic Chemistry, 2007; COD 4339750). The relaxed volume is 2.2% smaller. In the measured cell, the relaxed fractional coordinates put every atom within 0.14 Å of its measured place.", "Measured: volume 12.49 Å³/atom (153 K, diffraction)."], "structure": {"cell": {"a": 5.717, "b": 4.853, "c": 8.823, "beta": 93.06}, "sites": [["Cr", "4e", 0.1924, 0.0574, 0.3749], ["O", "4e", 0.305, 0.1755, 0.9409], ["O", "4e", 0.3969, 0.6126, 0.8134], ["F", "4e", 0.0457, 0.1759, 0.2056], ["F", "4e", 0.1527, 0.6398, 0.0474]], "relaxed_in": "r²SCAN+rVV10", "before_relaxation": {"source": "a measured one from the Crystallography Open Database", "space_group": "P2_1/c", "cell": {"a": 5.655, "b": 4.853, "c": 9.116, "beta": 92.95}, "sites": [["Cr", "4e", 0.177, 0.0555, 0.3731], ["O", "4e", 0.2979, 0.1776, 0.9403], ["O", "4e", 0.3893, 0.6129, 0.8125], ["F", "4e", 0.0494, 0.2028, 0.2037], ["F", "4e", 0.1562, 0.6416, 0.0478]]}}, "notes_on_the_results": {"notes": ["Through its 2 O and 4 F, Cr shares an edge with 1 Cr, and corners with 2 Cr (Cr–F–Cr 138°).", "The strongest bonds, judged by their lengths, form layers, and the shortest contact between those is O–O at 2.88 Å.", "Started from a learned potential's guess instead, DFT relaxes the crystal into another form, with space group P2_1/c and 13.88 Å³ per atom, which is 10 meV per atom lower, and which the energy above the hull doesn't count.", "Neighbours in that form: Cr has 2 O at 1.55 and 1.56 Å and 2 F at 1.71 Å [CrO₂F₂ tetrahedron]. O1 has 1 Cr at 1.55 Å. O2 has 1 Cr at 1.56 Å. F1 has 1 Cr at 1.71 Å. F2 has 1 Cr at 1.71 Å.", "In that form the strongest bonds, judged by their lengths, form separate CrO₂F₂ groups, and the shortest contact between those is F–F at 2.84 Å.", "The other values and the later notes are of the crystal, and not of that form.", "The formation energy is relative to antiferromagnetic bcc Cr, O₂ molecules and F₂ molecules.", "No moments survive from a start with parallel spins.", "The band gap is direct, at a point near k = (0.4, 0.2, 0.3). The valence bands are as high at a point near k = (0.43, 0.23, 0.15), to within 0.01 eV. Here k is in the reciprocal axes of the conventional cell."]}, "run_times": {"relaxation_and_ground_state": ["r²SCAN+rVV10 single point, 2 runs (20 atoms, spin-polarised): 6 s (32 k-points) and 8 s (36 k-points) on 16 vCPUs (AMD EPYC).", "r²SCAN+rVV10 relaxation, 7 runs (20 atoms): from 6 s (32 k-points, 2 steps) to 17 s (32 k-points, 10 steps) on 16 vCPUs (AMD EPYC), summing to 67 s.", "r²SCAN+rVV10 single point with band energies, 3 runs (20 atoms, 36 k-points): from 6 s (bands at 30 k-points) to 8 s (bands at 45 k-points) on 16 vCPUs (AMD EPYC), summing to 21 s.", "Together these used 27 vCPU-minutes."]}}